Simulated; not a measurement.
{"formula": "Dy2Fe12P7", "space_group": "Pm", "property": "magnetic ground state among collinear orders", "method": {"name": "r²SCAN", "program": "our DFT code", "known_error": "On metals of V to Ni other than oxides and halides in our tests, it told rightly whether a magnet has a net moment or is an antiferromagnet in 82 of 96, made strong magnets' net moments 14% too large on average, and gave moments to 13 of 22 that have no magnetic order. Its competing phases and elements may have used any of our builds. Put on one zero, their energies agreed within 0.13 meV per atom in nine of ten, but about one magnetic run in fifty ended in another state."}, "notes": ["The moments are spins alone, and a site's is that within a sphere whose radius is about 0.4 of its atom's shortest bond.", "A label such as Fe2 counts that element's sites, in the structure's order.", "The polarisation is averaged over about 0.1 eV.", "Moments that are too large can reverse the polarisation's sign, as they do in iron.", "Dy is calculated as trivalent, with its 4f electrons held in the core, so their moment and levels are left out. Its PAW file is pslibrary's, regenerated with an added f projector that was set by agreement with VASP.", "r²SCAN puts the magnetic metals Cr, Fe and Co too low in energy beside many of their compounds, so one that has been made can seem unstable, most of all where that element is among its competing phases.", "In our tests r²SCAN made most magnetic metals' net moments too large, a few by over half. A weak moment can be several times too large, and even a large one may not be real."], "caution": "Some of these results are doubtful; see the notes after them.", "structure": {"cell": {"a": 9.249, "b": 3.56, "c": 9.404, "beta": 119.4}, "sites": [["Dy", "1a", 0, 0, 0], ["Dy", "1b", 0.3293, 0.5, 0.6616], ["Fe", "1a", 0.0895, 0, 0.7091], ["Fe", "1a", 0.2842, 0, 0.3764], ["Fe", "1a", 0.3984, 0, 0.1699], ["Fe", "1a", 0.6078, 0, 0.8974], ["Fe", "1a", 0.7854, 0, 0.6094], ["Fe", "1a", 0.823, 0, 0.217], ["Fe", "1b", 0.0515, 0.5, 0.2848], ["Fe", "1b", 0.2321, 0.5, 0.9422], ["Fe", "1b", 0.5334, 0.5, 0.424], ["Fe", "1b", 0.5773, 0.5, 0.1314], ["Fe", "1b", 0.7071, 0.5, 0.764], ["Fe", "1b", 0.8881, 0.5, 0.472], ["P", "1a", 0.075, 0, 0.4559], ["P", "1a", 0.3725, 0, 0.9196], ["P", "1a", 0.539, 0, 0.617], ["P", "1a", 0.6678, 0, 0.3397], ["P", "1b", 0.2606, 0.5, 0.2022], ["P", "1b", 0.7817, 0.5, 0.0412], ["P", "1b", 0.9541, 0.5, 0.752]], "relaxed_in": "r²SCAN", "starting_structure": "a calculated one from the Materials Project"}, "values": {"magnetic_order_without_4f_moments": "ferrimagnetic", "kind_of_order_is_decided_in_this_method": false, "net_moment_without_4f_moments_μB_per_formula_unit": 0.28, "magnetisation_without_4f_moments_T": 0.012, "site_moments_without_4f_moments_μB": {"Fe2": 2.43, "Fe4": -2.12, "Fe1": -2.4, "Fe6": 2.18, "Fe5": -2.15, "Fe3": 1.38, "Fe11": -2.32, "Fe8": -1.85, "Fe7": 2.42, "Fe10": 2.86, "Fe12": -2.85, "Fe9": 2.7, "P7": 0.04}, "spin_polarisation_at_fermi_level_percent_without_4f_moments": 2, "list_of_orders": [{"order": "spins opposed in none of the Fe–Fe pairs at 2.53 Å, none at 2.58 Å, 2/3 at 2.64 Å and 1/3 at 2.66 Å", "energy_meV_per_magnetic_atom": -41}, {"order": "spins opposed in none of the Fe–Fe pairs at 2.53 Å, 2/3 at 2.58 Å, 2/3 at 2.64 Å and 1/3 at 2.66 Å", "energy_meV_per_magnetic_atom": -41}, {"order": "spins opposed in none of the Fe–Fe pairs at 2.53 Å, 1/3 at 2.58 Å, 1/3 at 2.64 Å and 1/3 at 2.66 Å", "energy_meV_per_magnetic_atom": -40}, {"order": "the ground state's order (spins opposed in none of the Fe–Fe pairs at 2.53 Å, 1/3 at 2.58 Å, 1/3 at 2.64 Å and 2/3 at 2.66 Å)", "energy_meV_per_magnetic_atom": -31}, {"order": "parallel spins", "energy_meV_per_magnetic_atom": 0}, {"order": "spins opposed in all of the Fe–Fe pairs at 2.53 Å, none at 2.58 Å, all at 2.64 Å and none at 2.66 Å (0.8 to 2.7 μB on Fe)", "energy_meV_per_magnetic_atom": 41}]}, "ground_state": {"method": "r²SCAN", "program": "our DFT code", "energy_above_hull_meV_per_atom": 29}, "notes_on_the_results": {"notes": ["Another order lies about as low in the rougher runs, and the net moment is small, so the kind of order isn't decided.", "By their coarse meshes of k-points, the list's energies can be several meV off.", "The crystal's relaxation began in space group P-6 with 21 atoms in the primitive cell, and didn't keep that symmetry.", "Spins are parallel out to 2.59 Å, and opposed in all of the Fe3–Fe8 pairs at 2.62 Å and in none of the Fe2–Fe3 pairs at 2.63 Å.", "This is the lowest state found from 105 collinear starts. The list's distances and energies, per Fe, are from rougher runs with fewer k-points, on one structure from earlier in the search, far from the final one. With the two compared states relaxed and with the full k-points, this state lies 42 meV per Fe below parallel spins. The order that is lowest in the list has no final run to set against this one, so the pattern of the opposed spins is in doubt. The list leaves out further states, from −27 up.", "By our own fit to the orders' energies, the couplings compete. So a non-collinear order, which this search leaves out, is likely to be lower."]}}